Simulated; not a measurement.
{"material": "amorphous Fe₅₅B₂₀Co₂₀Y₅", "nominal_atomic_percent": {"B": 20.0, "Co": 20.0, "Fe": 55.0, "Y": 5.0}, "how_its_cells_were_made": "The learned potential PET-OMat-S 1.0 cooled 4 melts of about 100 atoms (starting temperature 2700 to 2800 K) at 75 to 77 K/ps, with its pressure corrected to DFT's, to 45% of their starting temperature, and then to 300 K in a few ps. VASP, in r²SCAN at one k-point, with collinear spin from a ferromagnetic start, then relaxed each glass's atoms and volume at 0 K. So fast a quench leaves more disorder than a real glass has, and the composition may really crystallise or unmix.", "cell": "Number 1 of 4. One cell's values scatter about the glass's.", "atoms_in_the_cell": {"B": 19, "Co": 20, "Fe": 54, "Y": 5}, "structure": {"method": "A learned potential's quench, relaxed in r²SCAN by VASP.", "cubic_cell_side_angstrom": 10.35, "positions_angstrom": {"B": [[8.81, 5.82, 5.57], [9.81, 6.34, 8.95], [9.91, 0.82, 4.33], [8.35, 4.08, 0.38], [9.23, 9.39, 1.74], [3.4, 6.48, 3.07], [9.67, 9.14, 7.47], [5.73, 4.1, 1.98], [7.05, 0.7, 1.13], [1.81, 2.81, 1.37], [7.02, 10.3, 4.47], [8.98, 2.56, 7.06], [5.71, 8.31, 6.82], [4.81, 5.02, 9.35], [2.49, 9.3, 7.85], [7.53, 9.47, 9.51], [2.89, 2.57, 7.18], [1.11, 8.07, 2.09], [6.25, 3.15, 5.12]], "Co": [[8.46, 2.26, 1.29], [0.62, 9.26, 0.57], [1.66, 3.18, 3.48], [9.35, 2.77, 3.45], [6.39, 4.6, 0.15], [6.0, 0.15, 2.75], [4.54, 1.39, 7.3], [3.9, 10.21, 3.67], [1.94, 4.07, 6.26], [5.64, 8.83, 4.75], [4.62, 5.75, 1.65], [5.42, 1.27, 4.92], [9.82, 7.45, 4.62], [0.12, 4.73, 4.47], [8.16, 3.9, 5.21], [7.7, 4.28, 2.2], [9.46, 7.45, 1.9], [6.77, 2.47, 3.27], [0.19, 2.0, 10.26], [2.86, 8.69, 9.76]], "Fe": [[7.9, 2.59, 9.29], [0.77, 2.61, 8.01], [0.27, 2.57, 5.45], [8.4, 0.47, 2.94], [10.27, 4.12, 1.64], [7.39, 7.48, 5.7], [4.53, 3.39, 3.49], [3.95, 3.72, 0.6], [4.58, 9.56, 8.21], [2.39, 4.87, 1.89], [6.24, 0.67, 9.32], [0.61, 10.25, 8.74], [4.57, 3.69, 6.21], [9.48, 7.13, 7.08], [2.87, 5.08, 4.46], [9.21, 8.3, 9.56], [9.7, 4.29, 9.26], [7.56, 8.57, 7.76], [1.58, 3.99, 10.08], [6.86, 6.57, 1.85], [3.24, 4.06, 8.42], [10.21, 0.63, 6.48], [4.95, 8.12, 2.56], [3.17, 2.09, 5.09], [1.23, 5.45, 8.19], [2.39, 9.79, 2.04], [8.68, 5.82, 3.42], [1.12, 8.85, 6.21], [8.73, 9.45, 5.49], [0.54, 1.25, 2.2], [0.79, 6.56, 0.36], [2.47, 8.06, 4.16], [2.89, 7.49, 1.41], [8.48, 0.54, 8.07], [3.71, 9.67, 5.95], [1.04, 7.83, 8.46], [4.67, 9.92, 0.9], [6.76, 2.35, 7.05], [1.04, 6.34, 3.1], [1.66, 0.43, 4.4], [3.04, 6.02, 9.86], [3.35, 1.69, 2.36], [5.68, 2.15, 1.01], [8.91, 0.3, 0.18], [8.12, 1.54, 5.29], [8.51, 6.1, 0.22], [7.31, 8.96, 1.13], [9.85, 4.54, 6.88], [1.11, 6.38, 5.83], [5.4, 3.0, 8.95], [0.09, 9.31, 3.39], [2.12, 0.78, 6.91], [6.42, 10.3, 6.59], [7.65, 8.37, 3.38]], "Y": [[3.62, 6.78, 7.0], [5.63, 7.48, 9.83], [2.94, 1.26, 9.76], [7.11, 5.18, 7.7], [5.8, 5.72, 4.31]]}}, "density": {"method": "The volume that VASP's r²SCAN gave after the learned potential's quench.", "known_error": "Against 31 measured amorphous metals it was 3% high on average, and its root-mean-square error in a change was 9%.", "g_per_cm3": 7.26}}